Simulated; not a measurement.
{"formula": "Ca5Mn4O9", "space_group": "Cm", "property": "lattice thermal conductivity", "of": {"temperature_K": 600}, "method": {"name": "the phonons' Boltzmann equation with three-phonon, four-phonon and isotope scattering but none by spins, and wave-like tunnelling between branches, on forces from r²SCAN+U", "program": "The DFT code, phono3py 4.13 and FourPhonon 1.3, with our own scripts for the force constants", "known_error": "In our tests near 300 K, some in PBEsol, crystals that were too anharmonic for this method or had imaginary modes came out at 0.3 to 4 times the measured value."}, "notes": ["The crystal is taken as perfectly ordered, and any mixing of its elements on one kind of site, as in a solid solution, would usually lower the conductivity, and greatly if their masses differ widely.", "An element's sites are numbered in the order in which the structure lists them.", "Wavevectors q are in the reciprocal axes of the conventional cell.", "The remaining notes are on the crystal's structure and ground state.", "In our tests on oxides of divalent Mn or Ni, the gap in r²SCAN with a U was mostly too narrow, by up to 1.8 eV.", "r²SCAN+U can choose the wrong magnetic order, or give one to a crystal that really has none."], "caution": "Some of these results are doubtful; see the notes after them.", "values": {"conductivity_W_per_m_K": null}, "structure": {"cell": {"a": 16.954, "b": 3.287, "c": 9.811, "beta": 124.94}, "sites": [["Ca", "2a", 0, 0, 0], ["Ca", "2a", 0.0028, 0, 0.6568], ["Ca", "2a", 0.3289, 0, 0.6568], ["Ca", "2a", 0.3364, 0, 0.3233], ["Ca", "2a", 0.6697, 0, 0.9921], ["Mn", "2a", 0.0048, 0, 0.3268], ["Mn", "2a", 0.3333, 0, 0.9914], ["Mn", "2a", 0.6666, 0, 0.6567], ["Mn", "2a", 0.667, 0, 0.3265], ["O", "2a", 0.1632, 0, 0.4864], ["O", "2a", 0.1682, 0, 0.1658], ["O", "2a", 0.1711, 0, 0.8216], ["O", "2a", 0.5008, 0, 0.8263], ["O", "2a", 0.5027, 0, 0.17], ["O", "2a", 0.5064, 0, 0.4909], ["O", "2a", 0.829, 0, 0.8292], ["O", "2a", 0.8309, 0, 0.4881], ["O", "2a", 0.8383, 0, 0.1536]], "relaxed_in": "r²SCAN+U (U = 1.7 eV on Mn)", "starting_structure": "a calculated one from the Materials Project"}, "ground_state": {"method": "r²SCAN+U", "program": "dft", "energy_above_hull_meV_per_atom": 24, "magnetic_order": "antiferromagnetic"}, "notes_on_the_results": {"notes": ["The conductivity isn't settled, since at 600 K the calculated widths of its phonons are on average 10.3% of their frequencies, and we trust this perturbation theory only up to 8%. The fitted force constants give no imaginary phonon.", "The solution itself came to 2.04 W/(m K), as a mean over directions. That and the figures below may be far off, and count as no values. In our tests, crystals that were too anharmonic mostly came out at 0.4 to 0.9 times their measured conductivities, but CuI at 4 times. The force constants were fitted to the forces in 70 randomly displaced supercells, with Born charges found by perturbation theory with PBEsol+U, on the crystal as relaxed in that, with a U of 3.9 eV on Mn.", "By direction, the solution came to 2.01 W/(m K) along a, 2.16 along b and 1.79 along c, and its principal values are 1.79, 2.16 and 2.18. The lowest lies 6° from c.", "The forces are those of the antiferromagnetic state that was calculated, at 0 K. Its spins then have less symmetry than the crystal, so the fit averages the force constants over their domains, and misses the harmonic forces by 2.2%. Heat that the spins carry is left out, and so is their scattering of phonons. That scattering would lower the lattice's part, above all where the spins are disordered. In our test at 300 K, MnF₂, MnO and MnTe, and NiO and Fe₂O₃ with a U, came out at 0.7 to 1.4 times their measured conductivities, but Cr₂O₃ at 3.4 times.", "The heat capacity is 3.18 MJ/(m³ K). In displacements as large as classical thermal motion's, the cubic forces are 22% of the harmonic ones. The strongest bonds set that figure, which says little of a loosely held atom. Over all the modes, most of which carry little heat, the phonons' widths are on average 10.3% of their frequencies. Four-phonon collisions make 26% of the scattering of those that carry the heat.", "Half of the heat is carried by phonons below 63 cm⁻¹, and nine tenths below 293, in a spectrum that reaches 562. Half is carried by free paths of over 9.2 nm, in modes that hold 0.29% of the heat capacity. Half is carried by phonons that are faster than 3.9 km/s, and half by those that live longer than 2.4 ps. These medians follow whichever modes still carry the heat, so more scattering can raise them.", "By frequency, in steps of 50 cm⁻¹ from zero, the shares of the heat are 35, 36, 6, 5, 6, 3, 2, 2 and 2%, with 4% above 450. By branch, counted from the lowest at each wavevector, the first 6 carry 16, 38, 16, 2, 1 and 1%, and the other 48 together 25%.", "These are the 8 modes with the largest shares of the heat on this mesh of 390 wavevectors, each with its number of equivalent wavevectors, its frequency, speed and lifetime, and their joint share: branch 2 at q = (1/3, 0, 0), ×2, 35 cm⁻¹, 4.2 km/s, 31 ps, 8.3%; branch 1 at q = (1/3, 0, 0), ×2, 34 cm⁻¹, 4.2 km/s, 24 ps, 6.1%; branch 2 at q = (0, 1/13, 0), ×2, 33 cm⁻¹, 4.3 km/s, 19 ps, 5.6%; branch 3 at q = (1/3, 0, −1/5), ×2, 56 cm⁻¹, 7.3 km/s, 7.3 ps, 5.6%; branch 2 at q = (1/3, 1/13, −1/5), ×4, 46 cm⁻¹, 4.1 km/s, 9.7 ps, 4.2%; branch 2 at q = (0, 1/13, 1/5), ×4, 48 cm⁻¹, 4.1 km/s, 8.4 ps, 3.6%; branch 3 at q = (0, 0, 1/5), ×2, 61 cm⁻¹, 7.2 km/s, 3.9 ps, 3.0%; branch 3 at q = (0, 1/13, 0), ×2, 56 cm⁻¹, 6.9 km/s, 2.5 ps, 1.9%. The modes nearest Γ also stand for the longer waves that the mesh misses, so their shares, and those of the lowest frequencies, depend on the mesh. The four-phonon rates are sampled at random, so the lifetime and share of a mode that is scattered mostly that way can be far off.", "It would be 24% higher without four-phonon scattering, the same with one isotope of each element, and the same by relaxation times, which treat every collision as resisting the flow. Tunnelling between modes gives 44% of it, or 0.89 W/(m K), which is left out of the shares of the heat above. Our own correction for the longest sound waves, which phono3py's mesh samples poorly, gives 11% of the conductivity. In grains of 100 nm, whose walls scatter every phonon, it is 1.79 W/(m K), or 88% as much. That includes 0.89 W/(m K) of tunnelling, which was calculated again with the walls' scattering added to the modes' widths. Of the heat in those grains, tunnelling aside, half is carried below 74 cm⁻¹ and nine tenths below 342, and the lowest three branches carry 63%. With tunnelling, the conductivity within such a grain is 1.66 W/(m K) along a, 1.97 along b and 1.62 along c. Tunnelling isn't calculated again for the mean values without four-phonon scattering and with one isotope of each element, but is held at 0.89 W/(m K).", "By the fitted force constants, the lowest optical mode at Γ is 102 cm⁻¹, moving the atoms mostly along b, with 94% of its kinetic energy on Mn (44% on Mn4 and 40% on Mn3); and the lowest mode of the waves that double the cell, at q = (0, 0, 1/2), is 70 cm⁻¹, moving the atoms mostly along b, with 65% of its kinetic energy on Mn (28% on Mn4 and 27% on Mn1), 19% on Ca and 15% on O. A mode can be low because its atoms are heavy, so these shares needn't show which atom is held most loosely.", "At 600 K its phonons are strongly damped. Heat then also shifts their frequencies, which is left out, and can change the value by a third or more. This cell is nearly made up of copies of a smaller one, whose branches it folds together, so tunnelling's share isn't settled. In our test, on structures that a learned potential relaxed and with its forces, practically pure MgO, Si and AlN in cells of 16 to 64 atoms got 11 to 25% less conductivity than in their own cells, and up to 22% of it counted as tunnelling, against under 1%.", "A separate calculation of its harmonic spectrum, by frozen waves, found no imaginary mode at its own wavevectors.", "The remaining notes are on the crystal's structure and ground state.", "In its magnetic order, a distortion shifts atoms by up to 0.02 Å, which is averaged out in the structure that is given."]}, "run_times": {"this_property": ["Drawing of randomly displaced supercells: 5 s on 4 vCPUs (AMD EPYC).", "r²SCAN+U single point, 74 runs (spin-polarised): from 17 s (108 atoms, 2 k-points) to 2.2 min (180 atoms, 4 k-points) on 16 vCPUs (AMD EPYC), summing to 66 min.", "PBEsol+U single point, 2 runs (36 atoms, spin-polarised): 24 s (36 k-points) and 52 s (96 k-points) on 16 vCPUs (AMD EPYC).", "PBEsol+U relaxation (36 atoms, 36 k-points, spin-polarised, 5 steps): 56 s on 16 vCPUs (AMD EPYC).", "PBEsol+U single point with band energies, 2 runs (36 atoms, 96 k-points, spin-polarised): 89 s (bands at 29 k-points) and 3.0 min (bands at 116 k-points) on 16 vCPUs (AMD EPYC).", "PBEsol+U DFPT permittivity and Born charges with their ground state (36 atoms, 36 k-points, further k-points of its own for the field's response, spin-polarised): 2.1 min on 16 vCPUs (AMD EPYC).", "phono3py and FourPhonon, phonon Boltzmann transport with three-phonon scattering and randomly sampled four-phonon processes, after a fit of force constants to given forces (18 atoms, 390 three-phonon q-points): 10 min on 16 vCPUs (AMD EPYC).", "Together these used 23 vCPU-hours."]}}